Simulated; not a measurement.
{"material": "Si₀.₆₈₇₅Ge₀.₃₁₂₅/Si on Si(001)", "family": "junctions of silicon, germanium and tin", "design": {"substrate": "Si", "face": "001", "first": "Si0.6875Ge0.3125", "second": "Si"}, "junction": "Si₀.₆₈₇₅Ge₀.₃₁₂₅/Si on Si(001)", "substrate": "Si", "face": "001", "method": "VASP. Each layer is strained to the substrate's lattice and relaxed in r²SCAN+rVV10. Its band edges are HSE06's, plus the shift that spin–orbit coupling gives the valence edge in r²SCAN. A superlattice of the two, relaxed in r²SCAN, lines them up. An alloy's conduction edge is the centre of its lowest unfolded valley. Its valence edge comes from the centre of its cell's three top levels, split again by the standard three-band formula, with its parents' calculated splitting under this strain and the cell's own strength of spin–orbit coupling.", "check_against_measurements": {"summary": "Against 19 measured junctions on (001), the barrier for holes missed by 0.10 eV on average, which passed narrowly. Most were measured by only one laboratory each, 17 have pure silicon as one side, and only three differ in tin, by up to 10%. The four barriers for electrons all join silicon to alloys with at most 35% germanium, so those in germanium-rich or tin alloys are unchecked, as are junctions of germanium with its tin alloys, the (110) face and the gaps.", "properties": {"barrier for holes": {"bar": "met", "least_change_taken_as_resolved": "0.2 eV"}, "barrier for electrons": {"bar": "missed, with only four measured junctions against the six needed, though those were 0.05 eV off on average", "least_change_taken_as_resolved": "0.2 eV"}}}, "limits": "The atoms are at rest and the interfaces abrupt. Each layer is taken as coherent and uniform, whether or not it could be grown so. This method's gaps are mostly too small, by up to about 0.3 eV in cubic III–V compounds, 0.5 in cubic II–VI ones and 0.9 in ZnO, so it can close a narrow gap that is really open. Against the centre of the top levels in cells of 256 atoms, in r²SCAN without spin–orbit coupling, an alloy's valence edge was mostly within 0.04 eV, but up to 0.12 too low in alloys of very unlike anions, whose highest, partly localised level lay up to 0.18 above it. The small cell also mixes the valleys, so the conduction edge can lie 0.3 eV above the cell's lowest level, and is then uncertain by about 0.1.", "definition": "A barrier is the step in energy that a carrier meets in passing from the first layer into the second, as the mean of the superlattice's two interfaces. For electrons it is the second layer's conduction edge less the first's, and for holes the first layer's valence edge less the second's.", "barriers_eV": {"HSE06": {"electrons": -0.099, "holes": 0.297}, "HSE06 with spin–orbit coupling": {"electrons": -0.099, "holes": 0.326}}, "alignment_as_calculated": "of type II, with electrons in the second layer and holes in the first, whose edges lie 0.80 eV apart, though its smaller barrier is near enough to zero for the method's error to change the type", "first_layer": {"material": "Si0.6875Ge0.3125", "cell": "one special quasirandom structure of 32 atoms", "unstrained_a_by_Vegards_law_A": 5.5, "mean_strain_in_plane_percent": -1.24, "strain_along_growth_axis_percent": 0.69, "mean_tensile_stress_in_plane_GPa": -2.0, "mean_bond_lengths_A": {"Ge–Ge": 2.417, "Si–Ge": 2.381, "Si–Si": 2.345}, "band_gap_eV": {"HSE06": 0.94, "HSE06 with spin–orbit coupling": 0.896}, "HSE06_valleys_above_conduction_edge_eV": {"Δ": [0.0, 0.0, 0.15], "X": [0.12, 0.11, 0.25], "L": [0.8, 0.81, 0.81, 0.8], "Γ": [2.15]}, "splitting_of_top_two_valence_bands_from_its_parents_under_this_strain_eV": 0.064, "small_cells_own_highest_level_above_the_valence_edge_eV": -0.001, "structure_before_relaxing": {"cell_A": [[7.682, 0.0, 0.0], [0.0, 7.682, 0.0], [0.0, 0.0, 11.129]], "symbols": ["Si", "Si", "Ge", "Si", "Ge", "Si", "Si", "Si", "Si", "Si", "Si", "Si", "Si", "Ge", "Si", "Si", "Ge", "Si", "Ge", "Si", "Si", "Si", "Si", "Si", "Si", "Ge", "Ge", "Ge", "Ge", "Ge", "Si", "Si"], "positions_A": [[0.0, 0.0, 0.696], [1.92, 0.0, 2.087], [1.92, 1.92, 3.478], [0.0, 1.92, 4.869], [0.0, 0.0, 6.26], [1.92, 0.0, 7.651], [1.92, 1.92, 9.043], [0.0, 1.92, 10.434], [0.0, 3.841, 0.696], [1.92, 3.841, 2.087], [1.92, 5.762, 3.478], [0.0, 5.762, 4.869], [0.0, 3.841, 6.26], [1.92, 3.841, 7.651], [1.92, 5.762, 9.043], [0.0, 5.762, 10.434], [3.841, 0.0, 0.696], [5.762, 0.0, 2.087], [5.762, 1.92, 3.478], [3.841, 1.92, 4.869], [3.841, 0.0, 6.26], [5.762, 0.0, 7.651], [5.762, 1.92, 9.043], [3.841, 1.92, 10.434], [3.841, 3.841, 0.696], [5.762, 3.841, 2.087], [5.762, 5.762, 3.478], [3.841, 5.762, 4.869], [3.841, 3.841, 6.26], [5.762, 3.841, 7.651], [5.762, 5.762, 9.043], [3.841, 5.762, 10.434]]}, "structure_after_relaxing": {"cell_A": [[7.682, 0.0, 0.0], [0.0, 7.682, 0.0], [0.0, 0.0, 11.075]], "symbols": ["Si", "Si", "Ge", "Si", "Ge", "Si", "Si", "Si", "Si", "Si", "Si", "Si", "Si", "Ge", "Si", "Si", "Ge", "Si", "Ge", "Si", "Si", "Si", "Si", "Si", "Si", "Ge", "Ge", "Ge", "Ge", "Ge", "Si", "Si"], "positions_A": [[0.004, 0.001, 0.683], [1.889, -0.02, 2.068], [1.917, 1.92, 3.451], [0.005, 1.936, 4.865], [0.007, -0.003, 6.252], [1.94, 0.004, 7.65], [1.914, 1.896, 9.023], [0.007, 1.907, 10.388], [0.027, 3.84, 0.651], [1.919, 3.86, 2.045], [1.892, 5.761, 3.428], [0.029, 5.745, 4.845], [0.005, 3.844, 6.205], [1.888, 3.838, 7.645], [1.917, 5.787, 9.018], [0.003, 5.776, 10.384], [3.837, -0.004, 0.689], [5.793, 0.004, 2.048], [5.765, 1.894, 3.474], [3.836, 1.886, 4.861], [3.834, 0.021, 6.273], [5.742, 0.0, 7.646], [5.768, 1.901, 9.028], [3.833, 1.936, 10.369], [3.811, 3.844, 0.655], [5.76, 3.836, 2.023], [5.791, 5.785, 3.45], [3.811, 5.799, 4.839], [3.839, 3.821, 6.224], [5.796, 3.842, 7.639], [5.765, 5.783, 9.023], [3.837, 5.745, 10.363]]}}, "second_layer": {"material": "Si", "cell": "four atoms", "unstrained_a_by_Vegards_law_A": 5.432, "mean_strain_in_plane_percent": 0.0, "strain_along_growth_axis_percent": 0.0, "mean_tensile_stress_in_plane_GPa": 0.0, "mean_bond_lengths_A": {"Si–Si": 2.352}, "band_gap_eV": {"HSE06": 1.138, "HSE06 with spin–orbit coupling": 1.123}, "HSE06_valleys_above_conduction_edge_eV": {"Δ": [-0.0, -0.0, 0.0], "X": [0.15, 0.15, 0.15], "L": [1.1, 1.1, 1.1, 1.1], "Γ": [2.18]}, "r2SCAN_splitting_of_top_two_valence_bands_eV": 0.0, "structure_before_relaxing": {"cell_A": [[3.841, 0.0, 0.0], [0.0, 3.841, 0.0], [0.0, 0.0, 5.432]], "symbols": ["Si", "Si", "Si", "Si"], "positions_A": [[0.0, 0.0, 0.679], [1.92, 0.0, 2.037], [1.92, 1.92, 3.395], [0.0, 1.92, 4.753]]}, "structure_after_relaxing": {"cell_A": [[3.841, 0.0, 0.0], [0.0, 3.841, 0.0], [0.0, 0.0, 5.432]], "symbols": ["Si", "Si", "Si", "Si"], "positions_A": [[0.0, 0.0, 0.679], [1.92, 0.0, 2.037], [1.92, 1.92, 3.395], [0.0, 1.92, 4.753]]}}, "superlattice_before_relaxing": {"cell_A": [[7.682, 0.0, 0.0], [0.0, 7.682, 0.0], [0.0, 0.0, 32.909]], "symbols": ["Si", "Si", "Ge", "Si", "Ge", "Si", "Si", "Si", "Si", "Si", "Si", "Si", "Si", "Ge", "Si", "Si", "Ge", "Si", "Ge", "Si", "Si", "Si", "Si", "Si", "Si", "Ge", "Ge", "Ge", "Ge", "Ge", "Si", "Si", "Si", "Si", "Ge", "Si", "Si", "Si", "Si", "Si", "Ge", "Si", "Ge", "Si", "Si", "Ge", "Ge", "Ge", "Si", "Si", "Si", "Si", "Si", "Si", "Si", "Si", "Si", "Si", "Si", "Si", "Si", "Si", "Si", "Si", "Si", "Si", "Si", "Si", "Si", "Si", "Si", "Si", "Si", "Si", "Si", "Si", "Si", "Si", "Si", "Si", "Si", "Si", "Si", "Si", "Si", "Si", "Si", "Si", "Si", "Si", "Si", "Si", "Si", "Si", "Si", "Si"], "positions_A": [[0.004, 0.001, 0.683], [1.889, 7.662, 2.068], [1.917, 1.92, 3.451], [0.005, 1.936, 4.865], [0.007, 7.679, 6.252], [1.94, 0.004, 7.65], [1.914, 1.896, 9.023], [0.007, 1.907, 10.388], [0.027, 3.84, 0.651], [1.919, 3.86, 2.045], [1.892, 5.761, 3.428], [0.029, 5.745, 4.845], [0.005, 3.844, 6.205], [1.888, 3.838, 7.645], [1.917, 5.787, 9.018], [0.003, 5.776, 10.384], [3.837, 7.678, 0.689], [5.793, 0.004, 2.048], [5.765, 1.894, 3.474], [3.836, 1.886, 4.861], [3.834, 0.021, 6.273], [5.742, 0.0, 7.646], [5.768, 1.901, 9.028], [3.833, 1.936, 10.369], [3.811, 3.844, 0.655], [5.76, 3.836, 2.023], [5.791, 5.785, 3.45], [3.811, 5.799, 4.839], [3.839, 3.821, 6.224], [5.796, 3.842, 7.639], [5.765, 5.783, 9.023], [3.837, 5.745, 10.363], [0.004, 0.001, 11.758], [1.889, 7.662, 13.143], [1.917, 1.92, 14.526], [0.005, 1.936, 15.94], [0.027, 3.84, 11.727], [1.919, 3.86, 13.121], [1.892, 5.761, 14.504], [0.029, 5.745, 15.92], [3.837, 7.678, 11.764], [5.793, 0.004, 13.123], [5.765, 1.894, 14.549], [3.836, 1.886, 15.936], [3.811, 3.844, 11.731], [5.76, 3.836, 13.099], [5.791, 5.785, 14.525], [3.811, 5.799, 15.914], [0.0, 0.0, 17.292], [1.92, 0.0, 18.65], [1.92, 1.92, 20.008], [0.0, 1.92, 21.366], [0.0, 0.0, 22.724], [1.92, 0.0, 24.082], [1.92, 1.92, 25.44], [0.0, 1.92, 26.798], [0.0, 0.0, 28.156], [1.92, 0.0, 29.514], [1.92, 1.92, 30.872], [0.0, 1.92, 32.23], [0.0, 3.841, 17.292], [1.92, 3.841, 18.65], [1.92, 5.762, 20.008], [0.0, 5.762, 21.366], [0.0, 3.841, 22.724], [1.92, 3.841, 24.082], [1.92, 5.762, 25.44], [0.0, 5.762, 26.798], [0.0, 3.841, 28.156], [1.92, 3.841, 29.514], [1.92, 5.762, 30.872], [0.0, 5.762, 32.23], [3.841, 0.0, 17.292], [5.762, 0.0, 18.65], [5.762, 1.92, 20.008], [3.841, 1.92, 21.366], [3.841, 0.0, 22.724], [5.762, 0.0, 24.082], [5.762, 1.92, 25.44], [3.841, 1.92, 26.798], [3.841, 0.0, 28.156], [5.762, 0.0, 29.514], [5.762, 1.92, 30.872], [3.841, 1.92, 32.23], [3.841, 3.841, 17.292], [5.762, 3.841, 18.65], [5.762, 5.762, 20.008], [3.841, 5.762, 21.366], [3.841, 3.841, 22.724], [5.762, 3.841, 24.082], [5.762, 5.762, 25.44], [3.841, 5.762, 26.798], [3.841, 3.841, 28.156], [5.762, 3.841, 29.514], [5.762, 5.762, 30.872], [3.841, 5.762, 32.23]]}, "superlattice_after_relaxing": {"cell_A": [[7.682, 0.0, 0.0], [0.0, 7.682, 0.0], [0.0, 0.0, 32.909]], "symbols": ["Si", "Si", "Ge", "Si", "Ge", "Si", "Si", "Si", "Si", "Si", "Si", "Si", "Si", "Ge", "Si", "Si", "Ge", "Si", "Ge", "Si", "Si", "Si", "Si", "Si", "Si", "Ge", "Ge", "Ge", "Ge", "Ge", "Si", "Si", "Si", "Si", "Ge", "Si", "Si", "Si", "Si", "Si", "Ge", "Si", "Ge", "Si", "Si", "Ge", "Ge", "Ge", "Si", "Si", "Si", "Si", "Si", "Si", "Si", "Si", "Si", "Si", "Si", "Si", "Si", "Si", "Si", "Si", "Si", "Si", "Si", "Si", "Si", "Si", "Si", "Si", "Si", "Si", "Si", "Si", "Si", "Si", "Si", "Si", "Si", "Si", "Si", "Si", "Si", "Si", "Si", "Si", "Si", "Si", "Si", "Si", "Si", "Si", "Si", "Si"], "positions_A": [[0.006, 0.002, 0.673], [1.885, 7.663, 2.069], [1.916, 1.918, 3.457], [0.005, 1.935, 4.871], [0.007, 7.679, 6.258], [1.94, 0.004, 7.655], [1.914, 1.895, 9.028], [0.007, 1.905, 10.391], [0.029, 3.839, 0.666], [1.92, 3.86, 2.056], [1.891, 5.763, 3.432], [0.029, 5.747, 4.85], [0.005, 3.844, 6.208], [1.888, 3.838, 7.65], [1.917, 5.788, 9.022], [0.004, 5.778, 10.386], [3.836, 7.678, 0.692], [5.797, 0.004, 2.047], [5.766, 1.892, 3.478], [3.836, 1.883, 4.866], [3.834, 0.021, 6.279], [5.742, 0.001, 7.651], [5.768, 1.9, 9.032], [3.833, 1.936, 10.371], [3.81, 3.844, 0.665], [5.759, 3.835, 2.032], [5.793, 5.788, 3.454], [3.811, 5.803, 4.842], [3.838, 3.821, 6.227], [5.796, 3.842, 7.644], [5.765, 5.784, 9.027], [3.837, 5.746, 10.366], [0.004, 0.0, 11.766], [1.891, 7.663, 13.151], [1.916, 1.927, 14.529], [0.007, 1.924, 15.949], [0.028, 3.841, 11.723], [1.916, 3.86, 13.116], [1.89, 5.754, 14.504], [0.031, 5.757, 15.928], [3.837, 7.678, 11.768], [5.791, 0.004, 13.131], [5.766, 1.901, 14.553], [3.835, 1.919, 15.942], [3.812, 3.844, 11.731], [5.764, 3.835, 13.095], [5.794, 5.779, 14.528], [3.81, 5.766, 15.918], [0.011, -0.003, 17.288], [1.915, 0.004, 18.665], [1.918, 1.922, 20.018], [-0.002, 1.92, 21.37], [-0.001, -0.001, 22.724], [1.921, -0.0, 24.079], [1.921, 1.92, 25.436], [-0.001, 1.919, 26.791], [-0.003, -0.0, 28.148], [1.92, -0.001, 29.498], [1.918, 1.919, 30.85], [0.01, 1.92, 32.22], [0.006, 3.844, 17.294], [1.92, 3.837, 18.659], [1.921, 5.76, 20.012], [-0.001, 5.762, 21.367], [-0.001, 3.842, 22.724], [1.921, 3.841, 24.079], [1.921, 5.761, 25.436], [-0.001, 5.762, 26.791], [-0.001, 3.84, 28.145], [1.918, 3.841, 29.5], [1.916, 5.762, 30.852], [0.005, 5.761, 32.223], [3.831, 0.021, 17.31], [5.768, -0.001, 18.645], [5.765, 1.92, 20.005], [3.844, 1.921, 21.365], [3.842, -0.0, 22.722], [5.761, -0.001, 24.08], [5.761, 1.92, 25.435], [3.842, 1.92, 26.793], [3.843, -0.0, 28.149], [5.761, 0.001, 29.512], [5.763, 1.924, 30.869], [3.83, 1.939, 32.21], [3.837, 3.823, 17.303], [5.763, 3.843, 18.648], [5.762, 5.762, 20.007], [3.842, 5.761, 21.366], [3.842, 3.841, 22.723], [5.761, 3.841, 24.08], [5.761, 5.761, 25.435], [3.842, 5.761, 26.793], [3.842, 3.841, 28.149], [5.764, 3.839, 29.504], [5.765, 5.757, 30.863], [3.836, 5.743, 32.203]]}, "run_times": ["r²SCAN+rVV10 relaxation of a strained layer in VASP, 2 runs (4 to 32 atoms): 43 to 845 s each on 16 vCPUs (AMD EPYC).", "r²SCAN and HSE06 levels of a strained layer in VASP, 2 runs (4 to 32 atoms): 32 to 1,173 s each on 16 vCPUs (AMD EPYC, Intel Xeon).", "r²SCAN levels of a strained layer, without and with spin–orbit coupling, in VASP, 2 runs (4 to 32 atoms): 29 to 397 s each on 16 vCPUs (Intel Xeon).", "r²SCAN relaxation of the superlattice in VASP (96 atoms): 240 s on 60 vCPUs (Intel Xeon)."]}